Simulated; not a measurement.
{"material": "amorphous SiO₂/largely crystalline HfO₂ with an oxide layer of 75% Pm and 25% Eu", "family": "dipole layers between amorphous silica and largely crystalline hafnia", "design": {"dopant": "Eu", "codopant": "Pm", "share": 75}, "added_cations_1e14_per_cm2": {"Eu": 1.81, "Pm": 5.44}, "method": "Learned potentials made this structure. NEP89 quenched the two films, and PET-MAD relaxed them, and then, with every mass set to 25 u, melted the middle of the stack at 5000 K, held it at 3200 K for 4.5 ps, cooled it to 1400 K in 9 ps and then to 100 K, and relaxed it. r²SCAN in VASP at 420 eV (PAW, Γ point, dipole correction) then relaxed it for up to 12 steps, towards 0.12 eV/Å. Atoms tagged 0 stayed where the potentials put them, and those tagged 2 moved as one body. A threshold shift is the vacuum step of a blank, which is the same stack with a layer of HfO₂, less this stack's. The learned potential is poor for open 4f shells, so it melted Y in place of Eu, and only the DFT relaxation tells the two apart. There Eu is trivalent, with its 4f electrons held in the core, so their levels are left out of the gap. The learned potential is poor for open 4f shells, so it melted La in place of Pm, and only the DFT relaxation tells the two apart. There Pm is trivalent, with its 4f electrons held in the core, so their levels are left out of the gap. Our DFT code has no PAW file of Eu, Gd or Yb with 4f in the core, so VASP calculated these cells. The undoped ones are our DFT code's.", "check_against_measurements": "This method missed its check: for six elements, differences between mean shifts were 0.32 V off, where 0.25 was allowed and predicting no change gives 0.44. That supports a large change's direction, and not its size. The other quantities are unchecked. No measured shift was compared for Eu. No measured shift was compared for Pm.", "limits": "There is no silicon channel, gate metal or fixed charge, and the layer was put at the interface by hand. The potentials have no explicit long-range electrostatics. PET-MAD's energies favour large dipoles more than r²SCAN's do, so it probably exaggerates differences between layers. The slab's free faces can set its gap. The melt's height is fixed by an assumed volume for each oxide, which the added thickness mostly repeats.", "note": "This is one small glass. Its step scatters from glass to glass by 0.6 to 1.2 V, depending on the layer, so only the mean of many is a prediction. A state's shares are of its weight inside VASP's PAW spheres, and another division would give other shares.", "caution": "Some of these results are doubtful; see the notes after them.", "zero_of_the_shifts": "The blank only adds HfO₂ to HfO₂, which should shift nothing, yet its vacuum step lies 0.26 ± 0.05 V from that of the stack with no layer, for an unknown cause. So the zero of these shifts is unsure by about that much, and those from the blank were mostly more negative than the measured ones.", "threshold_shift_of_all_cells_V": {"mean": -0.5, "standard_error": 0.063, "cells": 128, "mean_from_the_stack_with_no_layer": -0.236}, "r2SCAN": {"vacuum_step_hafnia_less_silica_eV": -0.735, "slab_gap_eV": 3.803, "highest_filled_state_shares": {"O": 0.89, "Si": 0.0, "Hf": 0.03, "Pm": 0.04, "Eu": 0.04}, "lowest_empty_state_shares": {"O": 0.14, "Si": 0.0, "Hf": 0.85, "Pm": 0.01, "Eu": 0.0}, "threshold_shift_V": -0.85, "largest_force_left_eV_per_angstrom": 0.154, "dopants": {"Eu": {"effective_coordination_number": 5.14, "oxygen_bond_angstrom": 2.284, "share_of_its_oxygens_on_Si": 0.64, "share_of_its_oxygens_on_Hf": 0.27}, "Pm": {"effective_coordination_number": 5.7, "oxygen_bond_angstrom": 2.401, "share_of_its_oxygens_on_Si": 0.19, "share_of_its_oxygens_on_Hf": 0.78}}, "Si_O_Si_bridges": 44, "oxygens_on_one_Si": 8, "O_O_bonds": 0}, "structure_from_the_learned_potentials": {"cell_angstrom": [10.5, 10.5, 29.0], "elements": "O O Si O O O O Si O O O Si O O O Si O Si Si O O O O O O O Si O Si Si O O O Si O O Si O Si O Si O O O O Si O O Si O Si O O O O Si O O Si O O Si Si O O Si Si O Si Si O O O Hf O Hf O Hf Hf Hf Hf Hf O O O O O Hf O O O O O O O Hf O Hf O Hf O Hf O O Hf O Hf O Hf O O O Hf O O O O Hf O O O O O Hf O Hf Hf O O O Hf O Hf O O O O Hf O Hf O O O O O O O Pm O O O Eu Pm O Eu Pm Pm Pm O O O O Pm O", "tags": "01110110011110011111010011011001010100000110011000001100011110110000110111122212122222121112121122212221112212111122212212121121121111112222212111111111111111111111", "positions_angstrom": [[8.967, 6.445, 8.069], [9.881, 0.017, 12.634], [1.477, 3.449, 11.938], [4.93, 6.772, 9.665], [9.405, 0.626, 7.955], [0.014, 4.116, 12.286], [9.168, 4.758, 10.16], [9.169, 3.607, 6.2], [5.308, 5.463, 5.241], [7.237, 0.983, 12.492], [9.244, 7.981, 14.978], [7.572, 7.306, 11.837], [4.258, 8.524, 11.592], [7.286, 8.563, 7.832], [1.901, 3.538, 7.482], [0.019, 0.97, 11.554], [8.546, 6.542, 12.864], [2.067, 4.355, 8.891], [9.734, 10.256, 9.255], [2.894, 9.61, 9.699], [4.008, 9.13, 7.322], [3.666, 4.661, 8.981], [6.119, 5.39, 7.674], [0.86, 5.498, 8.742], [4.006, 0.804, 11.409], [8.477, 10.367, 10.249], [3.455, 10.267, 8.317], [7.768, 3.637, 12.17], [3.293, 9.797, 11.272], [6.698, 5.622, 6.122], [3.082, 10.198, 5.16], [0.479, 0.239, 10.15], [2.336, 0.606, 7.493], [9.336, 6.503, 14.371], [7.866, 4.524, 5.775], [1.311, 1.813, 12.117], [9.377, 0.523, 6.328], [7.292, 7.122, 5.766], [1.704, 3.716, 5.879], [3.676, 7.601, 5.026], [1.979, 0.696, 5.898], [2.302, 9.871, 12.514], [6.095, 6.675, 12.017], [3.804, 6.419, 7.206], [4.608, 0.813, 8.84], [6.574, 2.518, 12.195], [7.517, 8.903, 12.302], [8.884, 2.026, 5.876], [8.414, 7.812, 8.743], [9.402, 3.874, 7.785], [4.685, 5.792, 8.397], [0.396, 0.261, 5.75], [1.796, 3.662, 10.347], [2.494, 3.709, 13.152], [2.661, 4.949, 5.316], [9.754, 5.168, 8.69], [0.123, 4.007, 5.518], [9.53, 2.173, 10.974], [7.402, 10.26, 11.398], [6.063, 10.179, 10.529], [7.924, 7.427, 10.255], [7.172, 8.71, 6.199], [9.206, 3.7, 11.388], [6.029, 2.349, 10.63], [8.358, 9.813, 5.83], [4.127, 9.036, 5.705], [3.829, 6.07, 5.623], [2.122, 2.226, 5.322], [4.65, 6.959, 11.268], [5.199, 1.018, 10.293], [5.762, 9.239, 5.533], [9.777, 8.702, 8.826], [6.581, 7.429, 18.865], [6.146, 8.318, 16.889], [9.079, 0.756, 15.683], [3.871, 9.466, 22.439], [0.37, 5.585, 23.919], [2.118, 1.63, 23.543], [2.026, 8.48, 19.782], [7.366, 4.222, 22.449], [5.33, 6.207, 19.787], [2.119, 6.882, 23.547], [9.109, 5.632, 21.968], [7.371, 8.03, 23.974], [9.107, 0.382, 21.956], [0.369, 8.028, 23.97], [3.86, 9.403, 20.323], [0.369, 4.219, 22.445], [7.37, 9.531, 20.4], [2.274, 0.758, 18.192], [7.08, 1.532, 19.734], [5.622, 8.352, 22.158], [6.527, 3.68, 15.678], [2.118, 5.631, 21.964], [3.463, 6.852, 19.463], [2.486, 7.466, 16.552], [7.366, 2.777, 23.972], [7.368, 9.468, 22.44], [9.115, 3.106, 22.156], [9.077, 3.772, 19.435], [9.118, 8.352, 22.155], [0.368, 9.467, 22.441], [7.363, 0.335, 23.914], [2.927, 6.278, 14.932], [7.51, 4.914, 16.834], [0.327, 9.541, 20.364], [9.114, 1.631, 23.542], [5.617, 3.105, 22.158], [2.033, 1.811, 19.788], [5.62, 5.634, 21.966], [4.136, 1.657, 20.12], [0.446, 4.243, 20.296], [3.383, 2.085, 16.844], [4.401, 1.145, 15.445], [3.87, 0.332, 23.912], [2.12, 3.102, 22.153], [0.369, 2.775, 23.965], [8.887, 0.411, 19.799], [5.616, 0.382, 21.954], [3.869, 8.027, 23.97], [7.314, 4.142, 20.377], [2.119, 8.352, 22.155], [5.801, 4.867, 18.426], [5.62, 6.881, 23.552], [8.948, 5.307, 15.406], [5.579, 3.113, 19.572], [5.617, 1.628, 23.542], [4.251, 8.12, 16.862], [4.032, 4.429, 20.321], [0.361, 0.335, 23.912], [5.527, 0.016, 19.806], [8.918, 5.519, 18.473], [2.041, 5.255, 19.417], [8.272, 3.116, 17.756], [0.842, 6.881, 19.91], [5.161, 2.299, 17.84], [7.366, 5.585, 23.93], [9.118, 6.882, 23.551], [3.866, 2.774, 23.972], [3.869, 4.219, 22.446], [2.116, 0.38, 21.96], [2.318, 3.314, 18.578], [3.869, 5.584, 23.921], [6.437, 6.453, 16.06], [1.686, 8.754, 15.264], [0.38, 6.151, 14.027], [1.748, 1.811, 15.51], [0.485, 10.424, 16.625], [5.347, 2.826, 13.154], [10.3, 1.838, 19.549], [5.93, 10.082, 17.973], [8.51, 9.825, 14.244], [4.94, 4.914, 14.501], [1.508, 8.627, 17.93], [3.183, 1.512, 13.692], [1.274, 4.392, 15.416], [9.089, 7.586, 19.537], [6.823, 1.363, 16.416], [9.126, 9.715, 18.287], [1.713, 5.741, 17.466], [3.552, 6.115, 12.031], [3.468, 3.823, 15.878], [1.991, 7.574, 13.254], [6.72, 9.558, 15.466]]}, "structure_after_r2SCAN": {"cell_angstrom": [10.5, 10.5, 29.0], "elements": "O O Si O O O O Si O O O Si O O O Si O Si Si O O O O O O O Si O Si Si O O O Si O O Si O Si O Si O O O O Si O O Si O Si O O O O Si O O Si O O Si Si O O Si Si O Si Si O O O Hf O Hf O Hf Hf Hf Hf Hf O O O O O Hf O O O O O O O Hf O Hf O Hf O Hf O O Hf O Hf O Hf O O O Hf O O O O Hf O O O O O Hf O Hf Hf O O O Hf O Hf O O O O Hf O Hf O O O O O O O Pm O O O Eu Pm O Eu Pm Pm Pm O O O O Pm O", "tags": "01110110011110011111010011011001010100000110011000001100011110110000110111122212122222121112121122212221112212111122212212121121121111112222212111111111111111111111", "positions_angstrom": [[8.967, 6.445, 8.069], [9.792, 0.102, 12.514], [1.435, 3.502, 11.932], [4.95, 6.782, 9.654], [9.405, 0.626, 7.955], [-0.023, 4.162, 12.283], [9.157, 4.813, 10.151], [9.169, 3.607, 6.2], [5.308, 5.463, 5.241], [7.219, 1.104, 12.48], [9.25, 7.842, 15.183], [7.622, 7.384, 11.85], [4.216, 8.518, 11.59], [7.286, 8.563, 7.832], [1.901, 3.538, 7.482], [0.047, 1.034, 11.499], [8.624, 6.64, 12.87], [2.064, 4.357, 8.89], [9.723, 10.27, 9.26], [2.877, 9.563, 9.644], [4.008, 9.13, 7.322], [3.66, 4.671, 8.981], [6.119, 5.39, 7.674], [0.86, 5.498, 8.742], [3.936, 0.744, 11.409], [8.443, 10.436, 10.208], [3.455, 10.267, 8.317], [7.739, 3.71, 12.089], [3.197, 9.749, 11.224], [6.698, 5.622, 6.122], [3.082, 10.198, 5.16], [0.489, 0.288, 10.103], [2.336, 0.606, 7.493], [9.452, 6.486, 14.349], [7.866, 4.524, 5.775], [1.323, 1.86, 12.121], [9.377, 0.523, 6.328], [7.292, 7.122, 5.766], [1.704, 3.716, 5.879], [3.676, 7.601, 5.026], [1.979, 0.696, 5.898], [2.05, 9.704, 12.295], [6.141, 6.74, 12.026], [3.804, 6.419, 7.206], [4.608, 0.813, 8.84], [6.548, 2.6, 12.144], [7.577, 8.969, 12.313], [8.884, 2.026, 5.876], [8.414, 7.812, 8.743], [9.402, 3.874, 7.785], [4.685, 5.792, 8.397], [0.396, 0.261, 5.75], [1.779, 3.68, 10.345], [2.44, 3.84, 13.135], [2.661, 4.949, 5.316], [9.754, 5.168, 8.69], [0.123, 4.007, 5.518], [9.565, 2.242, 10.907], [7.45, 10.343, 11.44], [6.073, 10.201, 10.608], [7.942, 7.454, 10.261], [7.172, 8.71, 6.199], [9.196, 3.743, 11.358], [5.932, 2.37, 10.62], [8.358, 9.813, 5.83], [4.127, 9.036, 5.705], [3.829, 6.07, 5.623], [2.122, 2.226, 5.322], [4.694, 6.976, 11.26], [5.164, 0.991, 10.318], [5.762, 9.239, 5.533], [9.772, 8.711, 8.843], [6.794, 7.515, 18.59], [6.32, 8.429, 16.659], [9.202, 0.811, 15.7], [4.003, 9.747, 22.149], [0.501, 5.866, 23.629], [2.25, 1.91, 23.252], [2.189, 8.73, 19.559], [7.498, 4.503, 22.159], [5.459, 6.393, 19.505], [2.251, 7.163, 23.257], [9.241, 5.913, 21.677], [7.503, 8.311, 23.684], [9.239, 0.662, 21.666], [0.501, 8.308, 23.68], [4.024, 9.687, 20.039], [0.5, 4.5, 22.154], [7.503, 9.759, 20.125], [2.409, 0.943, 18.118], [7.258, 1.771, 19.602], [5.754, 8.632, 21.868], [6.61, 3.728, 15.552], [2.25, 5.912, 21.674], [3.597, 7.089, 19.193], [2.634, 7.671, 16.382], [7.498, 3.058, 23.682], [7.5, 9.749, 22.149], [9.247, 3.386, 21.865], [9.192, 3.951, 19.233], [9.25, 8.633, 21.865], [0.499, 9.748, 22.151], [7.495, 0.616, 23.623], [3.127, 6.398, 14.84], [7.622, 4.981, 16.656], [0.49, 9.796, 20.11], [9.246, 1.912, 23.251], [5.749, 3.386, 21.868], [2.155, 2.064, 19.672], [5.752, 5.915, 21.676], [4.19, 1.992, 20.041], [0.589, 4.463, 20.04], [3.525, 2.236, 16.804], [4.552, 1.241, 15.439], [4.002, 0.613, 23.622], [2.252, 3.383, 21.862], [0.501, 3.056, 23.675], [9.038, 0.592, 19.539], [5.748, 0.663, 21.664], [4.001, 8.307, 23.68], [7.412, 4.429, 20.123], [2.251, 8.633, 21.865], [5.856, 4.966, 18.174], [5.752, 7.162, 23.262], [9.104, 5.187, 15.251], [5.716, 3.327, 19.43], [5.748, 1.909, 23.252], [4.432, 8.288, 16.652], [4.165, 4.707, 20.076], [0.492, 0.615, 23.622], [5.67, 0.339, 19.476], [9.05, 5.679, 18.262], [2.17, 5.493, 19.19], [8.329, 3.246, 17.612], [0.971, 7.13, 19.626], [5.326, 2.14, 17.872], [7.497, 5.866, 23.639], [9.249, 7.163, 23.261], [3.997, 3.055, 23.682], [4.001, 4.499, 22.156], [2.248, 0.66, 21.669], [2.493, 3.528, 18.382], [4.0, 5.865, 23.631], [6.521, 6.503, 15.811], [1.759, 8.883, 15.084], [0.509, 6.264, 13.944], [1.871, 1.969, 15.538], [0.706, 10.637, 16.556], [5.338, 2.994, 13.105], [10.407, 2.06, 19.306], [6.242, 10.171, 17.754], [8.76, 9.76, 14.292], [5.092, 5.073, 14.432], [1.705, 8.87, 17.71], [3.358, 1.765, 13.689], [1.527, 4.577, 15.312], [9.24, 7.778, 19.284], [6.908, 1.442, 16.22], [9.36, 9.806, 18.099], [1.848, 5.93, 17.235], [3.627, 6.087, 12.018], [3.665, 3.874, 15.669], [2.138, 7.568, 13.172], [6.799, 9.705, 15.235]]}, "notes_on_the_results": {"known_limit": "Where our DFT code holds a lanthanide's 4f shell in the core, it uses pslibrary's PAW files with an added f projector. That projector was set by agreement with VASP, so a repeat in VASP isn't wholly independent. "}, "run_times": ["melt and quench of 2 cells with the learned potential PET-MAD, 64 runs (164 atoms): 1,916 to 7,999 s each on 4 vCPUs (AMD EPYC, Intel Xeon).", "r²SCAN relaxation in VASP, 128 runs (164 atoms): 861 to 7,116 s each on 16 vCPUs (AMD EPYC, Intel Xeon).", "HSE06 single point in VASP, 4 runs (164 atoms): 1,146 to 2,007 s each on 16 vCPUs (AMD EPYC)."]}